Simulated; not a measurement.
{"formula": "C14H12N4PbS2", "space_group": "Pc", "property": "electric field gradients and quadrupole couplings", "method": {"name": "r²SCAN+rVV10", "program": "dft", "known_error": "In our tests on 74 crystals, 83 quadrupole couplings of various elements lay typically 10% from the measured ones, and within 25% four times in five, though small ones can be far off."}, "notes": ["The gradients are for atoms at rest. Vzz is the tensor's principal value of largest size. A coupling is the size of eQVzz/h, for the isotope's tabulated quadrupole moment Q (Stone, IAEA, INDC(NDS)-0833, 2021). A site's number counts its element's sites in the structure's order.", "Spin–orbit coupling is left out, which can move the gradients at and beside Pb. In our tests it moved some heavy elements' by next to nothing, and Bi's in Bi₂Se₃ by over half.", "We haven't compared a gradient at Pb with measurement, so the known error doesn't cover it.", "Our tests had no ²H, and no ¹⁴N in a molecule. Where water or a CH₃, NH₃ or NH₄ group turns, a measured coupling is an average, and can be far smaller.", "The remaining notes are on the crystal's structure and ground state.", "The gap in r²SCAN+rVV10 is typically 20 to 30% too narrow, by our tests."], "caution": "Some of these results are doubtful; see the notes after them.", "structure": {"cell": {"a": 11.221, "b": 5.608, "c": 14.122, "beta": 118.69}, "sites": [["Pb", "2a", 0.0051, 0.0929, 0.0067], ["C", "2a", 0.1537, 0.4352, 0.7065], ["C", "2a", 0.1479, 0.4552, 0.4426], ["C", "2a", 0.2519, 0.2956, 0.787], ["C", "2a", 0.313, 0.2977, 0.2152], ["C", "2a", 0.3873, 0.3678, 0.8361], ["C", "2a", 0.4176, 0.4244, 0.2974], ["C", "2a", 0.4933, 0.2362, 0.9318], ["C", "2a", 0.4833, 0.303, 0.0341], ["C", "2a", 0.5821, -0.0185, 0.1781], ["C", "2a", 0.5963, 0.195, 0.1337], ["C", "2a", 0.692, 0.1099, 0.7695], ["C", "2a", 0.7232, 0.3051, 0.1844], ["C", "2a", 0.8199, 0.4075, 0.5075], ["C", "2a", 0.828, 0.201, 0.2748], ["N", "2a", 0.0869, 0.3638, 0.9212], ["N", "2a", 0.1826, 0.3637, 0.1709], ["N", "2a", 0.8134, 0.0029, 0.8174], ["N", "2a", 0.8556, 0.4171, 0.9824], ["H", "2a", 0.0473, 0.3865, 0.6705], ["H", "2a", 0.2218, 0.1364, 0.8138], ["H", "2a", 0.3337, 0.1341, 0.1844], ["H", "2a", 0.3845, 0.2463, 0.0237], ["H", "2a", 0.4796, 0.0435, 0.9191], ["H", "2a", 0.5212, 0.3588, 0.3325], ["H", "2a", 0.4862, 0.1142, 0.6417], ["H", "2a", 0.4875, 0.4973, 0.0418], ["H", "2a", 0.5948, 0.2801, 0.9445], ["H", "2a", 0.6841, 0.2739, 0.8068], ["H", "2a", 0.7403, 0.4724, 0.1543], ["H", "2a", 0.9269, 0.2855, 0.3155], ["S", "2a", 0.2266, 0.2026, 0.4653], ["S", "2a", 0.7708, 0.1665, 0.5415]], "relaxed_in": "r²SCAN+rVV10", "starting_structure": "a measured one from the Crystallography Open Database"}, "values": {"sites": {"Pb": {"Vzz_1e21_V_per_m2": -15.3, "asymmetry": 0.76}, "C1": {"Vzz_1e21_V_per_m2": 3.06, "asymmetry": 0.71}, "C2": {"Vzz_1e21_V_per_m2": -3.38, "asymmetry": 0.09}, "C3": {"Vzz_1e21_V_per_m2": 2.92, "asymmetry": 0.04}, "C4": {"Vzz_1e21_V_per_m2": 2.84, "asymmetry": 0.67}, "C5": {"Vzz_1e21_V_per_m2": 3.85, "asymmetry": 0.17}, "C6": {"Vzz_1e21_V_per_m2": 2.75, "asymmetry": 0.11}, "C7": {"Vzz_1e21_V_per_m2": -1.01, "asymmetry": 0.91}, "C8": {"Vzz_1e21_V_per_m2": -0.99, "asymmetry": 0.82}, "C9": {"Vzz_1e21_V_per_m2": 2.7, "asymmetry": 0.09}, "C10": {"Vzz_1e21_V_per_m2": 3.91, "asymmetry": 0.18}, "C11": {"Vzz_1e21_V_per_m2": 3.12, "asymmetry": 0.76}, "C12": {"Vzz_1e21_V_per_m2": 2.91, "asymmetry": 0.03}, "C13": {"Vzz_1e21_V_per_m2": -3.42, "asymmetry": 0.08}, "C14": {"Vzz_1e21_V_per_m2": 3.16, "asymmetry": 0.74}, "N1": {"Vzz_1e21_V_per_m2": -3.2, "asymmetry": 0.08, "Vzz_axis": "towards a neighbouring C", "isotope": "14N", "quadrupole_coupling_size_MHz": 1.58, "highest_NQR_line_MHz": 1.22}, "N2": {"Vzz_1e21_V_per_m2": -7.82, "asymmetry": 0.22, "Vzz_axis": "at 58° to its shortest bond (to C)", "isotope": "14N", "quadrupole_coupling_size_MHz": 3.87, "highest_NQR_line_MHz": 3.11}, "N3": {"Vzz_1e21_V_per_m2": -7.08, "asymmetry": 0.18, "Vzz_axis": "at 59° to its shortest bond (to C)", "isotope": "14N", "quadrupole_coupling_size_MHz": 3.5, "highest_NQR_line_MHz": 2.78}, "N4": {"Vzz_1e21_V_per_m2": -2.84, "asymmetry": 0.16, "Vzz_axis": "towards a neighbouring C", "isotope": "14N", "quadrupole_coupling_size_MHz": 1.4, "highest_NQR_line_MHz": 1.11}, "H1": {"Vzz_1e21_V_per_m2": 2.8, "asymmetry": 0.07, "isotope": "2H", "quadrupole_coupling_size_MHz": 0.193, "highest_NQR_line_MHz": 0.148}, "H2": {"Vzz_1e21_V_per_m2": 2.79, "asymmetry": 0.07, "isotope": "2H", "quadrupole_coupling_size_MHz": 0.193, "highest_NQR_line_MHz": 0.148}, "H3": {"Vzz_1e21_V_per_m2": 2.78, "asymmetry": 0.08, "isotope": "2H", "quadrupole_coupling_size_MHz": 0.192, "highest_NQR_line_MHz": 0.148}, "H4": {"Vzz_1e21_V_per_m2": 2.73, "asymmetry": 0.03, "isotope": "2H", "quadrupole_coupling_size_MHz": 0.188, "highest_NQR_line_MHz": 0.143}, "H5": {"Vzz_1e21_V_per_m2": 2.7, "asymmetry": 0.03, "isotope": "2H", "quadrupole_coupling_size_MHz": 0.187, "highest_NQR_line_MHz": 0.141}, "H6": {"Vzz_1e21_V_per_m2": 2.81, "asymmetry": 0.07, "isotope": "2H", "quadrupole_coupling_size_MHz": 0.194, "highest_NQR_line_MHz": 0.149}, "H7": {"Vzz_1e21_V_per_m2": 2.79, "asymmetry": 0.06, "isotope": "2H", "quadrupole_coupling_size_MHz": 0.193, "highest_NQR_line_MHz": 0.148}, "H8": {"Vzz_1e21_V_per_m2": 2.7, "asymmetry": 0.03, "isotope": "2H", "quadrupole_coupling_size_MHz": 0.187, "highest_NQR_line_MHz": 0.142}, "H9": {"Vzz_1e21_V_per_m2": 2.69, "asymmetry": 0.04, "isotope": "2H", "quadrupole_coupling_size_MHz": 0.186, "highest_NQR_line_MHz": 0.141}, "H10": {"Vzz_1e21_V_per_m2": 2.79, "asymmetry": 0.06, "isotope": "2H", "quadrupole_coupling_size_MHz": 0.193, "highest_NQR_line_MHz": 0.148}, "H11": {"Vzz_1e21_V_per_m2": 2.77, "asymmetry": 0.06, "isotope": "2H", "quadrupole_coupling_size_MHz": 0.191, "highest_NQR_line_MHz": 0.146}, "H12": {"Vzz_1e21_V_per_m2": 2.79, "asymmetry": 0.09, "isotope": "2H", "quadrupole_coupling_size_MHz": 0.193, "highest_NQR_line_MHz": 0.149}, "S1": {"Vzz_1e21_V_per_m2": 20.0, "asymmetry": 0.08, "isotope": "33S", "quadrupole_coupling_size_MHz": 33.5, "highest_NQR_line_MHz": 16.8}, "S2": {"Vzz_1e21_V_per_m2": 20.2, "asymmetry": 0.12, "isotope": "33S", "quadrupole_coupling_size_MHz": 33.8, "highest_NQR_line_MHz": 17.0}}}, "ground_state": {"method": "r²SCAN+rVV10", "program": "dft", "energy_above_hull_meV_per_atom": 222, "magnetic_order": "none"}, "notes_on_the_results": {"notes": ["By Löwdin's projections, N1's p orbital along the axis of Vzz holds 1.40 electrons, and the two across it 1.26 each on average; N2's p orbital along the axis of Vzz holds 1.54 electrons, and the two across it 1.18 each on average; N3's p orbital along the axis of Vzz holds 1.52 electrons, and the two across it 1.19 each on average. These counts move charge from anions to cations, so they compare only between sites with like neighbours, and to about 0.03 electron. In our tests such counts followed large changes of a gradient, but not always those of about 10%.", "Where the asymmetry is near 1, Vzz's sign and axis say little.", "The remaining notes are on the crystal's structure and ground state.", "Its volume ends 6% smaller than in the measured structure from which it began. The calculation leaves out thermal and zero-point expansion."]}, "run_times": {"this_property": ["r²SCAN+rVV10 single point with electric field gradients (66 atoms, 48 k-points): 42 s on 16 vCPUs (AMD EPYC).", "r²SCAN+rVV10 single point (66 atoms, 48 k-points): 70 s on 16 vCPUs (AMD EPYC).", "Together these used 30 vCPU-minutes."]}}